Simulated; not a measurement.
{"formula": "LaSc2Te4", "space_group": "Cmcm", "property": "optical response and colour of a metal", "method": {"name": "r²SCAN+rVV10", "program": "dft", "known_error": "In our tests on 21 metals, its reflectance near 633 nm missed the measured one by 4 percentage points in the median, but by 19 to 28 in copper, TiN and AuAl₂, and in an earlier test by 38 in VN."}, "notes": ["The spectrum is that of independent particles, without local fields or spin–orbit coupling. The free electrons' damping isn't calculated, but taken as 0.1 eV. The transitions between bands are smeared by 0.1 eV, and their lifetimes, which would smooth peaks and dips, are left out.", "A reflectance is a flat surface's at normal incidence, and the colour is that of its mirror reflection in daylight. They and ε are means over polarisations. The film is free-standing and has that mean ε, and the sunlight is AM1.5G. The sphere is far smaller than the wavelength, and a value for a range is a mean over photon energy.", "r²SCAN+rVV10 misplaces the f levels of La, so the transitions from or to them are unreliable.", "The lowest plasmon is taken as the first energy at which ε₁ rises through zero with an ε₂ under 2, or under 5 if that zero is sharp. The strongest peak of energy loss can lie far higher. Over 8 eV ε₁ often grazes zero, so the plasmon can be many eV wide, and another zero could have counted. Its energy hasn't been tested against measurement."], "structure": {"cell": {"a": 4.253, "b": 13.707, "c": 14.364}, "sites": [["La", "4c", 0, 0.1206, 0.25], ["Sc", "8f", 0, 0.371, 0.063], ["Te", "4a", 0, 0, 0], ["Te", "4c", 0, 0.4459, 0.25], ["Te", "8f", 0, 0.2694, 0.6153]], "relaxed_in": "r²SCAN+rVV10", "starting_structure": "a calculated one from the Alexandria database"}, "values": {"unscreened_plasma_energy_of_free_electrons_eV": 1.94, "least_unscreened_plasma_energy_over_polarisations_eV": 1.35, "polarisation_of_plasmon_and_onset": "along a", "lowest_plasmon_eV": 15.82, "interband_onset_eV": null, "reflectance_percent": {"450 nm": 39, "550 nm": 35, "633 nm": 31, "650 nm": 30}, "permittivity_at_633_nm": {"ε1": 12, "ε2": 2.4}, "interband_ε2": {"0.5 eV": 16, "0.75 eV": 8.8, "1 eV": 6.0, "1.25 eV": 2.3, "1.5 eV": 1.1, "2 eV": 2.7, "3 eV": 12, "5 eV": 9.1}, "colour_CIELAB": {"L*": 66, "a*": -2, "b*": -4, "C*": 5}, "sunlight_absorbed_by_an_opaque_piece_percent": 68, "daylight_through_a_10_nm_film_percent": 47, "width_of_hyperbolic_range_eV": 0.0, "absorption_of_a_small_sphere_in_water_um2_per_um3": {"400 to 700 nm": 6.9, "700 to 1350 nm": 4.5}, "mean_interband_ε2_from_800_to_2500_nm": 6.1}, "ground_state": {"method": "r²SCAN+rVV10", "program": "dft", "energy_above_hull_meV_per_atom": 33, "magnetic_order": "none"}, "notes_on_the_results": {"notes": ["The free electrons' plasma energy is 1.94 eV (2.7 along a, 1.5 along b and 1.4 along c). The plasmon is given for light polarised along a, where the crystal conducts best. That polarisation's ε₁ first rises through zero at 0.89 eV, but with an ε₂ of 4.4 that is too damped to count as a plasmon. With such a loss a zero counts only if its width is under a fifth of its energy, and this one's width is 0.38 eV. The lowest zero that is sharp, or has little loss, is the plasmon at 15.82 eV. By axis, the lowest plasmons are: none under 8 eV (a zero at 0.89 eV is too damped) along a, 1.20 eV (a zero at 0.27 eV is too damped) along b and none under 8 eV (a zero at 0.26 eV is too damped) along c.", "Up to 8 eV, the mean ε₂ of the transitions between bands has local peaks of 12 at 3.0 eV and 11 at 3.9 eV. For light polarised along a, the ε₂ of the transitions between bands is already over 1 at 0.3 eV, the lowest energy that is looked at, so no onset is given. A clear window, in which it stays under 1 just above the plasmon, is looked for only where the plasmon lies under 5 eV.", "At 633 nm, depending on the polarisation, it reflects 32% along a, 30% along b and 33% along c, a contrast of 2 points by the unrounded values.", "Between 0.5 and 5 eV, a small sphere of it in water absorbs with its most prominent peak at 1.16 eV, where its cross-section for each volume is 10 μm² per μm³ and ε is −1.2 + 4.6i for the polarisation that absorbs most. By 5 eV that cross-section has risen further, to 48. The sphere's plasmon needs ε₁ near −3.5 and a small ε₂.", "From 0.3 eV, the lowest energy that is looked at, to 0.88 eV, ε₁ is negative for one polarisation and positive for another, and that is the widest of several such stretches. But to count as hyperbolic it has to be larger in size than ε₂ in both, and no such range is 0.05 eV wide. Within that stretch it comes nearest at 0.39 eV, where ε is −32 + 21i along a, 18 + 18i along b and −1.3 + 25i along c."]}, "run_times": {"this_property": ["r²SCAN+rVV10 single point with independent-particle optics (14 atoms, 180 k-points, 256 bands, k·p interpolation between the k-points): 1.8 min on 16 vCPUs (AMD EPYC)."]}}